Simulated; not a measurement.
{"formula": "HgInTeI", "space_group": "P3m1", "property": "Bader charges", "method": {"name": "r²SCAN+rVV10, with Bader's analysis of the density", "program": "our DFT code", "known_error": "In our tests on over 100 crystals, our DFT code's and VASP's mean charges of an element differed by 0.01 e in the median, and by about 0.3 e at most, in perchlorates, where our DFT code's match a calculation with all the electrons."}, "notes": ["A Bader charge is not an oxidation state: in a salt it's usually smaller, and in an alloy it also counts how the atoms share the space.", "Our own script averages the atoms' charges, and gives any maximum of the density on a bond between two like atoms of a non-metal or metalloid to those atoms.", "The values leave out spin–orbit coupling.", "The remaining notes are on the crystal's structure and ground state.", "Without spin–orbit coupling, a narrow gap in r²SCAN+rVV10 of a compound of Sb, Te, Hg or Tl can be too wide as well as too narrow.", "With spin–orbit coupling a gap in r²SCAN+rVV10 is usually too narrow, so it needn't be nearer the real one than the gap without."], "structure": {"cell": {"a": 4.311, "c": 9.062}, "sites": [["Hg", "1a", 0, 0, 0], ["In", "1a", 0, 0, 0.2934], ["Te", "1b", "1/3", "2/3", 0.4434], ["I", "1c", "2/3", "1/3", 0.8116]], "relaxed_in": "r²SCAN+rVV10", "starting_structure": "a calculated one from the Alexandria database"}, "values": {"mean_charges_e": {"Hg": 0.1, "In": 0.77, "Te": -0.53, "I": -0.33}, "mean_basin_volumes_Å3": {"Hg": 32.7, "In": 25.3, "Te": 43.7, "I": 44.0}}, "ground_state": {"method": "r²SCAN+rVV10", "program": "our DFT code", "energy_above_hull_meV_per_atom": 23, "magnetic_order": "none"}, "run_times": {"this_property": ["Our DFT code, r²SCAN+rVV10 single point with Bader charges (4 atoms, 300 k-points): 20 s on 4 vCPUs (Intel Xeon)."]}}